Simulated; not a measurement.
{"formula": "Y2Ni2O7", "space_group": "Fd-3m", "property": "lattice thermal conductivity", "of": {"temperature_K": 300}, "method": {"name": "the phonons' Boltzmann equation with three-phonon, four-phonon and isotope scattering, and wave-like tunnelling between branches, on forces from r²SCAN+U", "program": "The DFT code, phono3py 4.13 and FourPhonon 1.3, with our own scripts for the force constants", "known_error": "In our test of r²SCAN near 300 K on 44 crystals that are bonded in three dimensions, it lay typically 13% above single crystals' measured values and 50% above polycrystals', and one in ten was off by a factor of 2."}, "notes": ["The crystal is taken as perfectly ordered, and any mixing of its elements on one kind of site, as in a solid solution, would usually lower the conductivity, and greatly if their masses differ widely.", "The conductivity is a mean over directions, for the perfect lattice as it is at 0 K, whether or not that survives to this temperature.", "The force constants were fitted to the forces in 32 randomly displaced supercells, with Born charges found by perturbation theory with r²SCAN+U.", "The strongest bonds set the cubic forces' share, which says little of a loosely held atom.", "The carriers' medians are weighted by the heat that each mode carries, and that of the free path needn't be the product of the other two. These medians follow whichever modes still carry the heat, so more scattering can raise them.", "Branches are counted from the lowest at each wavevector.", "The phonons' mesh has 343 wavevectors, and a listed mode's share of the heat is that of all its equivalent wavevectors together. The modes nearest Γ also stand for the longer waves that the mesh misses, so their shares, and those of the lowest frequencies, depend on the mesh.", "Tunnelling between branches is in the conductivity, and is left out of the shares of the heat and of the medians.", "The grains' walls are taken to scatter every phonon.", "Wavevectors q are in the reciprocal axes of the conventional cell.", "The remaining notes are on the crystal's structure and ground state.", "In a compound of low-spin Fe, Co or Ni without moments, the gap in r²SCAN+U can be too wide as well as too narrow."], "values": {"conductivity_W_per_m_K": 11, "isotopically_pure_conductivity_W_per_m_K": 11, "conductivity_in_100_nm_grains_W_per_m_K": 5.9, "frequency_below_which_heat_is_carried_in_100_nm_grains_cm-1": {"50%": 106, "90%": 332}, "percent_of_heat_by_the_lowest_three_branches_in_100_nm_grains": 44, "lattice_thermal_diffusivity_mm2_per_s": 3.8, "isochoric_heat_capacity_MJ_per_m3_K": 2.85, "heat_carriers": {"median_free_path_nm": 84, "median_speed_km_per_s": 4.1, "median_lifetime_ps": 19, "percent_of_heat_capacity_that_carries_half_the_heat": 0.39}, "frequency_below_which_heat_is_carried_cm-1": {"50%": 70, "90%": 254}, "percent_of_heat_by_frequency_cm-1": {"0 to 50": 21, "50 to 100": 43, "100 to 150": 17, "150 to 200": 5, "200 to 250": 3, "250 to 300": 4, "300 to 350": 3, "over 350": 4}, "percent_of_heat_by_branch": {"1": 25, "2": 17, "3": 23, "4": 1, "5": 1, "6": 13, "7 to 66": 20}, "modes_that_carry_the_most_heat": [{"branch": 3, "at": "q = (1/7, 1/7, 1/7)", "equivalent_wavevectors": 8, "frequency_cm-1": 67, "speed_km_per_s": 7.8, "lifetime_ps": 23, "percent_of_heat": 10.1}, {"branch": 3, "at": "q = (2/7, 0, 0)", "equivalent_wavevectors": 6, "frequency_cm-1": 74, "speed_km_per_s": 7.3, "lifetime_ps": 36, "percent_of_heat": 9.7}, {"branch": 2, "at": "q = (1/7, 1/7, 1/7)", "equivalent_wavevectors": 8, "frequency_cm-1": 36, "speed_km_per_s": 4.1, "lifetime_ps": 68, "percent_of_heat": 8.3}, {"branch": 1, "at": "q = (1/7, 1/7, 1/7)", "equivalent_wavevectors": 8, "frequency_cm-1": 36, "speed_km_per_s": 4.1, "lifetime_ps": 68, "percent_of_heat": 8.3}, {"branch": 1, "at": "q = (2/7, 2/7, 0)", "equivalent_wavevectors": 12, "frequency_cm-1": 55, "speed_km_per_s": 3.7, "lifetime_ps": 66, "percent_of_heat": 7.3}, {"branch": 6, "at": "q = (3/7, 1/7, 1/7)", "equivalent_wavevectors": 24, "frequency_cm-1": 121, "speed_km_per_s": 6.5, "lifetime_ps": 9.5, "percent_of_heat": 6.0}, {"branch": 6, "at": "q = (2/7, 2/7, 0)", "equivalent_wavevectors": 12, "frequency_cm-1": 106, "speed_km_per_s": 7.0, "lifetime_ps": 13, "percent_of_heat": 5.0}, {"branch": 1, "at": "q = (3/7, 1/7, 1/7)", "equivalent_wavevectors": 24, "frequency_cm-1": 68, "speed_km_per_s": 3.8, "lifetime_ps": 19, "percent_of_heat": 4.0}], "heat_capacity_weighted_anharmonic_linewidth_percent_of_frequency": 1.5, "cubic_forces_at_classical_thermal_displacements_percent_of_harmonic": 13, "four_phonon_percent_of_heat_carrying_phonons_scattering": 11, "tunnelling_percent_of_conductivity": 5}, "structure": {"origin_choice": 2, "cell": {"a": 9.81}, "sites": [["Y", "16c", 0, 0, 0], ["Ni", "16d", 0.5, 0.5, 0.5], ["O", "8a", 0.125, 0.125, 0.125], ["O", "48f", 0.4217, 0.125, 0.125]], "relaxed_in": "r²SCAN+U (U = 2.4 eV on Ni)", "starting_structure": "a calculated one from the Alexandria database"}, "ground_state": {"method": "r²SCAN+U", "program": "dft", "energy_above_hull_meV_per_atom": 66, "magnetic_order": "none"}, "notes_on_the_results": {"notes": ["The conductivity would be 14% higher without four-phonon scattering, and unchanged in the relaxation-time approximation.", "Our own correction for the longest sound waves, which phono3py's mesh samples poorly, gives 19% of the conductivity.", "Tunnelling isn't calculated again for the mean values without four-phonon scattering, with one isotope of each element and in grains, but is held at 0.59 W/(m K).", "By the fitted force constants, the lowest optical mode at Γ is 76 cm⁻¹, with 95% of its kinetic energy on Y; and the lowest mode of the waves that double the cell, at L, is 79 cm⁻¹, moving the atoms mostly across the wavevector, with 97% of its kinetic energy on Y.", "A separate calculation of its harmonic spectrum, by frozen waves, found no imaginary mode at its own wavevectors."]}, "run_times": {"this_property": ["Drawing of randomly displaced supercells: 1 s on 4 vCPUs (Intel Xeon).", "r²SCAN+U single point, 36 runs: from 12 s (66 atoms, 9 k-points) to 42 s (110 atoms, 12 k-points) on 16 vCPUs (AMD EPYC), summing to 16 min.", "r²SCAN+U DFPT permittivity and Born charges with their ground state (22 atoms, 5×5×5 k-mesh, 8×8×8 k-mesh for the field's response in a reduced basis): 4.7 min on 16 vCPUs (AMD EPYC).", "phono3py and FourPhonon, phonon Boltzmann transport with three-phonon scattering and randomly sampled four-phonon processes, after a fit of force constants to given forces (22 atoms, 343 three-phonon q-points): 70 s on 16 vCPUs (AMD EPYC).", "Together these used 5.9 vCPU-hours."]}}